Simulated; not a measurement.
{"formula": "C26H28CoN4O12", "space_group": "P-1", "property": "magnetic ground state among collinear orders", "method": {"name": "r²SCAN+rVV10", "program": "dft", "known_error": "On insulators without a U in our tests, it told rightly whether a magnet has a net moment or is an antiferromagnet in 124 of 135, missed measured ordered moments by 0.4 μB on average, and gave an order to 9 of 22 that really have none. Its competing phases and elements may have used one too. Put on one zero, their energies agreed within 0.13 meV per atom in nine of ten, but about one magnetic run in fifty ended in another state."}, "notes": ["The moments are spins alone, and a site's is that within a sphere whose radius is about 0.4 of its atom's shortest bond.", "A label such as O2 counts that element's sites, in the structure's order.", "Without a U, the gap in r²SCAN+rVV10 of a compound with moments on an open d shell can be several times too narrow."], "caution": "Some of these results are doubtful; see the notes after them.", "structure": {"cell": {"a": 6.313, "b": 9.459, "c": 11.977, "alpha": 76.34, "beta": 76.3, "gamma": 89.76}, "sites": [["N", "2i", 0.1058, 0.2177, 0.9559], ["N", "2i", 0.2616, 0.4203, 0.966], ["H", "2i", -0.0048, 0.4802, 0.4076], ["H", "2i", 0.0706, 0.8847, 0.288], ["H", "2i", 0.0944, 0.945, 0.6406], ["H", "2i", 0.127, 0.2785, 0.769], ["H", "2i", 0.1531, 0.2456, 0.1204], ["H", "2i", 0.1912, 0.7196, 0.3409], ["H", "2i", 0.323, 0.5334, 0.7821], ["H", "2i", 0.348, 0.9973, 0.0973], ["H", "2i", 0.3077, 0.4976, 0.1071], ["H", "2i", 0.3536, 0.8862, 0.2856], ["H", "2i", 0.3579, 0.9005, 0.0047], ["H", "2i", 0.331, 0.2497, 0.2739], ["H", "2i", 0.3585, 0.6292, 0.97], ["H", "2i", 0.4925, 0.7085, 0.4113], ["Co", "1a", 0, 0, 0], ["C", "2i", 0.1607, 0.3092, 0.8443], ["C", "2i", 0.1686, 0.2877, 0.0268], ["C", "2i", 0.1921, 0.8369, 0.3342], ["C", "2i", 0.2248, 0.3756, 0.4613], ["C", "2i", 0.2367, 0.8831, 0.6202], ["C", "2i", 0.2582, 0.4356, 0.849], ["C", "2i", 0.2779, 0.8337, 0.5164], ["C", "2i", 0.3314, 0.9044, 0.808], ["C", "2i", 0.3777, 0.854, 0.6951], ["C", "2i", 0.3785, 0.516, 0.012], ["C", "2i", 0.4042, 0.2797, 0.4337], ["C", "2i", 0.4404, 0.227, 0.3322], ["C", "2i", 0.4577, 0.7515, 0.4893], ["O", "2i", 0.1155, 0.4161, 0.3794], ["O", "2i", 0.1601, 0.971, 0.8325], ["O", "2i", 0.134, 0.868, 0.4481], ["O", "2i", 0.1866, 0.4173, 0.5541], ["O", "2i", 0.2635, 0.9274, 0.0747], ["O", "2i", 0.4667, 0.8735, 0.8722]], "relaxed_in": "r²SCAN+rVV10", "starting_structure": "a measured one from the Crystallography Open Database"}, "values": {"magnetic_order": "ferromagnetic", "kind_of_order_is_decided_in_this_method": false, "net_moment_μB_per_formula_unit": 3.0, "magnetisation_T": 0.052, "site_moments_μB": {"Co": 2.59, "O2": 0.03}}, "ground_state": {"method": "r²SCAN+rVV10", "program": "dft", "energy_above_hull_meV_per_atom": 190}, "notes_on_the_results": {"notes": ["The lowest orders that were compared lie within 1 meV per magnetic atom of each other, so in this method the crystal would order only below about 10 K, if at all, unless other pairs of spins couple more strongly.", "Its volume ends 6% smaller than in the measured structure from which it began. The calculation leaves out thermal and zero-point expansion.", "The magnetic order is undecided, since the lowest states are too close to rank with confidence. One of them has opposed spins and no net moment, and the values are for another.", "This is the lowest state found from nine collinear starts. With the full k-points, and relaxed only where that promised a gain, the best other state, in which the share of Co–Co pairs that are opposed is all at 6.31 Å, none at 9.46 Å and all at 11.98 Å, lies within 0.1 meV per Co of it.", "Other spin states of Co were relaxed from the one that is given, of a net 3 μB per Co, with any net moment held. They kept its symmetry, so another distortion could lower them. The state of 1 μB lies 148 meV per Co higher."]}}